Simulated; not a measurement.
{"formula": "Rb2CaNp3O12", "space_group": "C2/m", "property": "band gap", "method": {"name": "HSE06, without phonons or spin–orbit coupling", "program": "The DFT code, with its own PAW data", "known_error": "We have no test on such magnets, and in our tests on four magnetic dioxides of actinides HSE06 missed the measured gap by 0.3 eV on average."}, "notes": ["HSE06 with spin–orbit coupling isn't set up here for magnets.", "Spin–orbit coupling, which is left out, splits a partly filled f shell, and may change this gap markedly.", "The remaining notes are on the crystal's structure and ground state.", "A partly filled 5f shell has several states in r²SCAN, and a calculation can end in one that is up to 0.1 eV per atom above the lowest, with another gap and another ranking of the magnetic orders. An order of the 5f electrons can distort a crystal far more here than it really does: in our tests it strained a cubic one by 3.5%.", "The ground state's moments on neptunium are the spins alone, without the orbital moments that spin–orbit coupling brings. The real moments on neptunium, and their order, may be quite different, or they may vanish.", "r²SCAN can give a metal moments that are too large, or that the real one lacks, and can choose the wrong order."], "caution": "The crystal's structure or ground state is in some doubt; see the notes after the results.", "values": {"band_gap_eV": 2.52, "gap_type": null, "least_direct_gap_eV": null, "band_gap_with_spin_orbit_eV": null, "sizes_of_the_largest_moments_within_atomic_spheres_μB": {"Np": 0.96}}, "structure": {"cell": {"a": 12.905, "b": 7.983, "c": 7.672, "beta": 122}, "sites": [["Rb", "4i", 0.4028, 0, 0.659], ["Ca", "2a", 0, 0, 0], ["Np", "2c", 0, 0, 0.5], ["Np", "4e", 0.25, 0.25, 0], ["O", "4i", 0.0762, 0, 0.3511], ["O", "4i", 0.3068, 0, 0.0819], ["O", "8j", 0.1173, 0.1888, 0.6886], ["O", "8j", 0.1321, 0.2237, 0.068]], "relaxed_in": "r²SCAN", "starting_structure": "a calculated one from the Alexandria database"}, "ground_state": {"method": "r²SCAN", "program": "dft", "energy_above_hull_meV_per_atom": 73, "band_gap_eV": 0.0, "band_gap_with_spin_orbit_eV": 0.0, "magnetic_order": "ferromagnetic", "kind_of_order_is_decided_in_this_method": false}, "notes_on_the_results": {"notes": ["By itself the majority spin has a gap of 2.56 eV, and the minority spin one of 2.52.", "The band edges were sought over the whole zone, but the least direct gap wasn't.", "HSE06's state is the lowest that the DFT code found in a search among other orbitals, spin states and valences, in the ground state's cell and magnetic order.", "It lies 32 meV per atom below the state that HSE06 reaches without a search, which has no gap.", "That search began from the moments of a lower state that a first one had met.", "Atoms of Np whose moments are alike in size in r²SCAN, at about 0.45 μB, have from 0.01 to 0.96 μB in it.", "Its electrons have less symmetry than the structure, which wasn't relaxed in that state.", "A distortion would probably widen the gap.", "The search can miss a lower state, and doesn't try orders of the charges or orbitals that need a larger cell.", "The gap is from a k-mesh of 48 points, and changes by under 1% on one of 192.", "The structure was relaxed as a metal's, since r²SCAN leaves it no gap.", "The remaining notes are on the crystal's structure and ground state.", "The crystal's relaxation began in space group R-3m with 18 atoms in the primitive cell, and didn't keep that symmetry.", "The magnetic order is undecided, since the lowest states are too close to rank with confidence.", "The ground state's Fermi level lies less than 0.1 eV above a gap of about 0.7 eV, with 1 electron between them for every 18 atoms, and less than 0.1 eV below a gap of about 0.4 eV, with 1 hole between them for every 18 atoms. r²SCAN puts the filled 5f levels of neptunium too high and the empty ones too low, which can close a gap, and then makes its magnetic order unreliable. Such salts are usually insulators, so the real crystal may well have a gap."]}, "run_times": {"this_property": ["HSE06 single point (18 atoms, 48 k-points, spin-polarised): 77 s on 16 vCPUs (Intel Xeon).", "HSE06 first search for a lower state of the electrons (18 atoms, 48 k-points, spin-polarised): 22 min on 16 vCPUs (Intel Xeon).", "HSE06 single point from a lower state's moments (18 atoms, 48 k-points, spin-polarised): 4.0 min on 16 vCPUs (Intel Xeon).", "HSE06 search for a lower state of the electrons (18 atoms, 48 k-points, spin-polarised): 12 min on 16 vCPUs (Intel Xeon).", "HSE06 single point with a search for the band edges (18 atoms, 48 k-points, spin-polarised): 64 s on 16 vCPUs (Intel Xeon).", "HSE06 single point with a search for the band edges, on a denser k-mesh (18 atoms, 192 k-points, spin-polarised): 4.0 min on 16 vCPUs (Intel Xeon).", "Together these used 12 vCPU-hours."]}}